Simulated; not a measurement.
{"formula": "Fe2Co", "space_group": "Cmmm", "property": "orbital make-up of the electronic states", "method": {"name": "r²SCAN, with Löwdin's projections of the states", "program": "our DFT code", "known_error": "In our tests on 61 crystals, our DFT code and VASP agreed within 0.05 eV on a centre and 1 point on a share nine times in ten, but another choice of orbitals often changes a share by 10 to 60% of itself, and typically moves a centre by 0.1 eV, or by 0.3 for an early metal's d and 0.7 for a metal's p."}, "notes": ["Our DFT code projects the states on free atoms' orbitals, made orthogonal by Löwdin's method, and our own script averages over energy, so counts and shares are approximate.", "A shell's centre is the mean energy of the middle 80% of its filled states, over all its element's atoms, and its marks are the means around their 10% and 90% points. Its count includes its share of the bonds, so a formally empty shell has one too.", "Energies are from the Fermi level, and states are counted down to −12 eV. A shell may have gaps between its marks, so its centre is a mean and needn't be a level. Weight in a distant band can pull a mark far out, and the centre too.", "Densities of states are of both spins, and are converged to about 5%, except beside narrow peaks and in dips. Those at the Fermi level are averaged over about 0.1 eV, so beside a steep edge they take in its tail.", "The rest of the states lies in shells that aren't named, such as most elements' outer s, or in no orbital, as between the atoms. Most metals' empty p shells aren't projected on, so their neighbours' counts and shares take in part of that weight.", "The remaining notes are on the crystal's structure and ground state.", "r²SCAN puts the magnetic metals Cr, Fe and Co too low in energy beside many of their compounds, so one that has been made can seem unstable, most of all where that element is among its competing phases.", "r²SCAN can give a metal moments that are too large, or that the real one lacks, and can choose the wrong order."], "values": {"filled_shells": {"Fe 3d": {"electrons_per_atom": 6.7, "centre_eV": -2.74, "lower_mark_eV": -4.9, "upper_mark_eV": -1.0}, "Co 3d": {"electrons_per_atom": 7.8, "centre_eV": -2.64, "lower_mark_eV": -4.7, "upper_mark_eV": -1.2}}, "states_at_the_fermi_level_per_eV_per_atom": 0.37, "mean_states_per_eV_per_atom_in_ranges_from_the_fermi_level": {"−1.5 to 0 eV": 1.04, "−0.3 to 0 eV": 0.39, "0 to 0.3 eV": 0.27, "0 to 1.5 eV": 0.65}, "shares_at_the_fermi_level_percent": {"Fe 3d": 55, "Co 3d": 25, "the rest": 20}, "states_at_the_fermi_level_per_eV_per_atom_of_its_element": {"Fe 3d": 0.31, "Co 3d": 0.28}}, "structure": {"cell": {"a": 4.018, "b": 12.074, "c": 2.824}, "sites": [["Fe", "2a", 0, 0, 0], ["Fe", "2c", 0.5, 0, 0.5], ["Fe", "4i", 0, 0.3323, 0], ["Co", "4j", 0, 0.1669, 0.5]], "relaxed_in": "r²SCAN", "starting_structure": "a calculated one from the Alexandria database"}, "ground_state": {"method": "r²SCAN", "program": "our DFT code", "energy_above_hull_meV_per_atom": 2, "magnetic_order": "ferromagnetic"}, "notes_on_the_results": {"notes": ["Within 1.5 eV of the Fermi level the density of states, per eV and atom and averaged over about 0.1 eV, is highest (2.17) at the lower end of that range. Within 1.5 eV of the Fermi level it is lowest (0.24) at +0.20 eV."]}, "run_times": {"this_property": ["Our DFT code, r²SCAN single point with density of states (6 atoms, 1,053 k-points, 6,647-point k-mesh for the density of states, spin-polarised): 50 s on 16 vCPUs (AMD EPYC)."]}}